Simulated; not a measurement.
{"formula": "FeAl", "space_group": "P4/mmm", "property": "the thermal expansion, the Grüneisen parameter, and the volume and bulk modulus when warm", "method": {"name": "quasi-harmonic phonons, starting from the crystal as relaxed in r²SCAN", "program": "The DFT code; the learned potential PET-OMat", "settings": {"functional": "r2SCAN", "axes": false}, "run_in": "r²SCAN", "in_general": "Phonons at a few wavevectors are calculated with the crystal pulled and pushed, after relaxing it in the chosen functional. Grüneisen's relation gives the expansion, at the volume of 0 K. Further anharmonicity and magnetic disorder are left out. For 50 simple crystals at 300 K, PBEsol and r²SCAN were typically 5–10% off measurement, and one time in ten a quarter off (Adachi, 2009; Corruccini and Gniewek, 1961; others). The DFT code gives the forces and stresses. Our own scripts take the compliance and the phonons by finite differences, and sum over the modes. Learned potentials, on structures that they relaxed, usually guide the choice of wavevectors and swelling.", "caveats": ["Here the full approximation takes each frequency as a straight line in the strain. In our test on seven cubic crystals, a fifth to a third of its rise over the first-order value came from that simplification."]}, "structure": {"cell": {"a": 3.052, "c": 2.711}, "sites": [["Fe", "1a", 0, 0, 0], ["Al", "1d", 0.5, 0.5, 0.5]], "relaxed_in": "r²SCAN", "starting_structure": "a measured one from the Crystallography Open Database"}, "values": {"mean_linear_thermal_expansion_at_300_K_by_r²SCAN_in_10⁻⁶/K": null, "mean_linear_thermal_expansion_from_300_to_1000_K_by_r²SCAN_in_10⁻⁶/K": null, "mean_Grüneisen_parameter_at_300_K_by_r²SCAN": null, "thermal_pressure_coefficient_at_300_K_by_r²SCAN_in_MPa/K": null, "Reuss_bulk_modulus_at_300_K_by_r²SCAN_in_GPa": null, "heat_capacity_at_constant_pressure_at_300_K_by_r²SCAN_in_J/(K·mol_of_atoms)": null, "volume_at_300_K_with_vibrations_by_r²SCAN_in_Å³_per_atom": null, "mean_linear_thermal_expansion_at_300_K_in_the_full_quasi-harmonic_approximation_by_r²SCAN_in_10⁻⁶/K": null, "share_of_the_positive_part_of_the_expansion_at_300_K_that_modes_with_a_negative_Grüneisen_parameter_cancel_by_r²SCAN_in_%": null}, "notes_on_the_results": {"notes": ["Thermal expansion, quasi-harmonic to first order, in the DFT code with r²SCAN. The expansion isn't settled, since some modes change so steeply with strain that the approximation fails by 300 K, as it does near a soft mode or in a very anharmonic crystal. The mode most at fault lies at 36 cm⁻¹, with 68% of its kinetic energy on Fe, and has a Grüneisen parameter of 13.8. Taken at face value it gives a mean linear coefficient of 11.4 × 10⁻⁶/K. The numbers that follow may be far off, and aren't counted as results. The phonons are frozen waves at 6 special wavevectors, in supercells of up to 12 atoms, with the crystal pulled and pushed by up to 0.8%. The wavevectors were chosen by the learned potential PET-OMat, which gives 12.5 × 10⁻⁶/K for the mean coefficient, on a structure that the potential relaxed and DFT didn't.", "At 300 K the mean linear coefficient is 11.4 × 10⁻⁶/K. The mean coefficient is 5.4 at 100 K, 9.9 at 200 K, 11.9 at 400 K, 12.0 at 500 K, 12.0 at 700 K, 11.7 at 1000 K and 11.2 at 1300 K, and averages 11.9 from 300 to 1000 K. The modes and the stiffness are kept as at 0 K, so a real crystal's coefficient usually rises further when hot.", "At 300 K the coefficient is the mean Grüneisen parameter, 1.14, times the heat capacity, 2.94 J/(K cm³), over three times the bulk modulus, 98.3 GPa by Reuss's bound, all at the volume that zero-point motion gives at 0 K. The first two multiply to the thermal pressure coefficient, by which the pressure rises at fixed volume: 3.35 MPa/K. The full quasi-harmonic approximation, which lets the crystal soften as it swells, gives 13.1 × 10⁻⁶/K, which is no surer. Here the full approximation takes each frequency as a straight line in the strain. In our test on seven cubic crystals, a fifth to a third of its rise over the first-order value came from that simplification.", "The lowest third of the modes, at 136 cm⁻¹ on average and with 79% of their kinetic energy on Fe, have a Grüneisen parameter of 0.97, and add 3.5 × 10⁻⁶/K to the mean coefficient. For the middle third (253 cm⁻¹, 52% on Fe) those are 1.36 and 4.4, and for the highest (338 cm⁻¹, 81% on Al) 1.33 and 4.0. Each parameter may be off by 0.4 or more. The electrons add −0.5 × 10⁻⁶/K to the mean coefficient.", "Modes with a negative Grüneisen parameter, which stiffen as the crystal swells, take 4.0 × 10⁻⁶/K from the mean coefficient, which is 26% of what the rest adds. They lie at 95 cm⁻¹ on average, with 82% of their kinetic energy on Fe.", "Zero-point motion changes the static crystal's volume by +0.72%, and warming to 300 K by a further +0.64%, which makes 12.80 Å³ per atom. That takes the bulk modulus from the static crystal's 98.4 GPa to 98.1. The heat capacity at 300 K is 22.4 J/(K·mol of atoms) at constant volume, and 22.7 at constant pressure. Of each, 0.4 is the electrons'.", "The calculated modes' frequencies follow, in cm⁻¹ at the volume of 0 K, with each one's Grüneisen parameter under an even pressure in brackets. At q = (1/6, 1/6, 0), which stands for 14.8% of the zone: 38 (13), 108 (1.62), 163 (0.85), 293 (1.61), 303 (1.25), 345 (1.45). At q = (1/2, 1/6, 0), which stands for 14.8% of the zone: 158 (2.34), 191 (1.92), 191 (2.00), 259 (1.44), 305 (1.20), 315 (1.47). At M, which stands for 3.7% of the zone: 2 × 107 (4.68), 202 (2.19), 271 (1.34), 2 × 362 (1.65). At q = (1/6, 1/6, 1/3), which stands for 29.6% of the zone: 120 (−2.01), 170 (1.45), 221 (1.08), 310 (1.35), 311 (1.46), 359 (0.88). At q = (1/2, 1/6, 1/3), which stands for 29.6% of the zone: 86 (−5.50), 202 (1.11), 222 (1.66), 300 (1.25), 336 (1.70), 370 (1.04). At q = (1/2, 1/2, 1/3), which stands for 7.4% of the zone: 171 (0.60), 2 × 194 (2.04), 2 × 327 (1.64), 361 (0.71). Here q is in the reciprocal axes of the conventional cell.", "In DFT the crystal is stable at the wavevectors that were calculated, near the volume that zero-point motion gives it, and hasn't been tested elsewhere. The electrons are smeared by 0.25 eV, which can hide an instability that comes from states near the Fermi level. The crystal is stable throughout the zone in the learned potential PET-OMat, on a structure that the potential relaxed and DFT didn't. Left out are defects, melting and other changes of phase, and any anharmonicity beyond the modes' shift with strain. The spins keep their order at 0 K, so what its loss does to the volume, which makes Invar and other magnets shrink, is left out too."]}, "run_times": {"this_calculation": ["The learned potential PET-OMat, relaxation, and quasi-harmonic phonons in supercells (2-atom unit cell): 29 s on 4 vCPUs (AMD EPYC).", "r²SCAN single point, 10 runs (4 atoms, spin-polarised): from 13 s (4,114 k-points) to 34 s (480 k-points) on 4 vCPUs (AMD EPYC), summing to 3.5 min.", "r²SCAN single point, 14 runs (12 atoms, spin-polarised): from 32 s (168 k-points) to 70 s (160 k-points) on 16 vCPUs, summing to 11 min.", "Together these used 3.1 vCPU-hours."]}}